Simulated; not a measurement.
{"formula": "FeCr2S4", "space_group": "Fd-3m", "property": "band gap", "method": {"name": "HSE06, without phonons or spin–orbit coupling", "program": "dft", "known_error": "In our tests on 44 magnetic insulators of 3d metals, HSE06 missed the measured gap, mostly an edge of absorption, by 0.7 eV on average, and was usually too wide."}, "notes": ["The least direct gap is taken within one spin.", "HSE06 can open a false gap in a magnetic chalcogenide, pnictide or intermetallic compound of V, Cr, Fe, Co or Ni that is really a metal, or make a real gap far too wide: in one of our tests three times the measured one.", "The remaining notes are on the crystal's structure and ground state.", "r²SCAN's large moments can open a gap in a chalcogenide or pnictide of Fe, Co or Ni that is really a metal, as FeSe is, though a real gap may also be over twice as wide.", "r²SCAN can choose the wrong magnetic order, or give one to a crystal that really has none."], "values": {"band_gap_eV": 1.64, "gap_type": "between opposite spins", "valence_top_at": "Γ", "conduction_bottom_at": "X", "least_direct_gap_eV": 1.98, "least_direct_gap_at": "Γ"}, "structure": {"origin_choice": 2, "cell": {"a": 9.972}, "sites": [["Fe", "8a", 0.125, 0.125, 0.125], ["Cr", "16d", 0.5, 0.5, 0.5], ["S", "32e", 0.2589, 0.2589, 0.2589]], "relaxed_in": "r²SCAN", "starting_structure": "a measured one from the Crystallography Open Database"}, "ground_state": {"method": "r²SCAN", "program": "dft", "energy_above_hull_meV_per_atom": null, "band_gap_eV": 0.27, "magnetic_order": "ferrimagnetic"}, "notes_on_the_results": {"notes": ["The valence top is in the minority spin, and the conduction bottom in the other.", "The ground state has less symmetry than the structure that is given, so an edge may lie at only some of the k-points that this structure makes equivalent.", "The remaining notes are on the crystal's structure and ground state.", "The d electrons can settle in several states here, and a plain start needn't reach the lowest. So after a first relaxation and search of the magnetic orders, the DFT code searched for it, on coarse settings and with no symmetry imposed. The r²SCAN structure and order were then found again, starting from that search's orbitals, which may have less symmetry than the structure that is given. A lower state may still exist, as in a larger cell. The crystal isn't compared with competing phases, since their orbitals weren't searched in that way."]}, "run_times": {"this_property": ["HSE06 single point with band energies, 3 runs (14 atoms, 3×3×3 k-mesh, bands at 5 k-points, spin-polarised): 3.6 to 3.9 min each on 16 vCPUs (Intel Xeon), summing to 11 min.", "PBEsol+U single point (14 atoms, 2×2×2 k-mesh, spin-polarised): 14 s on 4 vCPUs (Intel Xeon).", "PBEsol+U single point (14 atoms, 2×2×2 k-mesh, spin-polarised): 5 s on 16 vCPUs (Intel Xeon).", "PBEsol+U search for the lowest filling of the orbitals (14 atoms, 2×2×2 k-mesh, spin-polarised, light settings): 39 s on 4 vCPUs (Intel Xeon).", "Together these used 3.0 vCPU-hours."]}}